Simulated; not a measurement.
{"guest": "O", "face": "RuAl(110)", "about": "O in place of Al, from the face inwards. That bears on whether it gathers at the face of a growing film of RuAl, or is buried in it. The face was cut from the crystal with a = 2.99 Å, with Al and Ru outermost. In r²SCAN+rVV10 a thinner clean slab has a lower magnetic state, which isn't used.", "method": "Plane-wave PAW DFT in VASP 6.6.1, with its usual datasets at 450 eV. rev-vdW-DF2 made the structures, from the proposals of the learned potential PET-MAD. RPBE, BEEF-vdW and r²SCAN+rVV10 are single points on those, with all lengths scaled to each one's own lattice. The face is an ideal one, in a small cell with no other defect, and energies are electronic unless they say otherwise. The slab is Al36Ru36, 10.6 Å thick with its lowest 24 atoms held, in a cell of 0.76 nm² by 24.1 Å. Its k-mesh is 3×3 for structures and 4×4 shifted for energies, which are extrapolated from a Gaussian smearing of 0.2 eV, and have a dipole correction. The slab's runs have no spin, and each state was tested for a magnet from one start in rev-vdW-DF2. Against rev-vdW-DF2's, lengths are +1.0% in RPBE, +0.6% in BEEF-vdW, -0.4% in r²SCAN+rVV10. The guest is counted from H2O less H2, in the gas, and the atom that it replaces from solid Al, which needn't be in equilibrium with this compound.", "search": "One Al atom was replaced in each of 3 of its planes. At each site, PET-MAD relaxed 32 starts up to 1.5 Å off the site, and DFT the lowest one or two that stayed within 2.4 Å of it and left the other atoms on theirs. Any structure in which whole planes of the film had slid was set aside, even if lower, since these values are for the unfaulted film. The guest may be lower between the atoms, on top of the face, or where a neighbour has filled the site, none of which is sought here, and nor is any barrier.", "known_errors": ["Our check against measurements, mostly quoted ones, had only lone atoms in pure metals, with no halogen and only two on a lattice site. It added the interstitials' zero-point energies. For the deepest H's energy against the enthalpy of solution in the bulk, in 14 cases (H), rev-vdW-DF2 was off by a mean 0.11 eV (24% of their mean size), and by 21% in the changes between them, which met our mark. The first figure is 42% in RPBE, 52% in BEEF-vdW and 23% in r²SCAN+rVV10. For the face's state against the deepest, beside the enthalpy of segregation, in 15 cases (C, S, Si and H), rev-vdW-DF2 was off by a mean 0.29 eV (23% of their mean size), and by 56% in the changes between them, which missed our mark. The first figure is 25% in RPBE, 25% in BEEF-vdW and 30% in r²SCAN+rVV10. Those on a lattice site were off by 0.70 eV (50%) and 0.75 eV (79%), against measurements that we had marked beforehand as weak.", "In random samples, the differences between a case's states and tops moved by a mean 0.01 eV (1% of their mean size) and at most 0.10 eV, in 174 cases, with two more k-points each way in rev-vdW-DF2. Lone atoms' formation energies then moved by a mean 0.01 eV (1% of their mean size) and at most 0.14 eV, in 171 cases. The Bader charges' grid wasn't tested.", "Our DFT code, a second code with its own datasets, differed on the energies between states and tops by a mean 0.02 eV (1% of their mean size) and at most 0.14 eV, in 122 cases, and in r²SCAN+rVV10 by a mean 0.02 eV (1% of their mean size) and at most 0.15 eV, in 122 cases. It didn't repeat the formation energies.", "On lattice sites, a larger slab moved those differences in rev-vdW-DF2 by a mean 0.11 eV (13% of their mean size) and at most 0.53 eV, in 18 cases, and the formation energies by a mean 0.09 eV (5% of their mean size) and at most 0.59 eV, in 20 cases.", "Between the atoms, a larger slab moved those differences in rev-vdW-DF2 by a mean 0.08 eV (4% of their mean size) and at most 0.37 eV, in 9 cases, and the formation energies by a mean 0.05 eV (4% of their mean size) and at most 0.20 eV, in 9 cases.", "With three times the starts, on the same potential, 1 of 119 states and 1 of 15 tops were new or over 0.05 eV lower."], "sites": [{"site_under_the_outermost_atoms_Å": 0.0, "the_guest_lies": "beside or over the vacancy, rather than in it", "formation_energy_eV": {"rev-vdW-DF2": 2.47, "RPBE": 2.66, "BEEF-vdW": 2.53, "r²SCAN+rVV10": 2.68, "range": "0.21 eV, 8% of their mean size", "signs": "agree"}, "energy_over_that_at_4.2_Å_eV": {"rev-vdW-DF2": -2.08, "RPBE": -2.32, "BEEF-vdW": -2.22, "r²SCAN+rVV10": -2.06, "range": "0.26 eV, 12% of their mean size", "signs": "agree"}, "in_rev-vdW-DF2": {"move_off_the_site_Å": 2.14, "height_over_the_clean_face's_outermost_atoms_Å": 1.22, "nearest_neighbours_Å": {"Ru": [1.87, 1.87]}, "bader_charge_e": -0.78, "largest_move_of_a_film_atom_Å": 0.25, "it_and_its_neighbours_Å": "O 0.00 0.00 1.22; Ru -0.74 1.23 0.03; Ru 0.16 -1.44 0.04"}}, {"site_under_the_outermost_atoms_Å": 2.1, "the_guest_lies": "beside or over the vacancy, rather than in it", "formation_energy_eV": {"rev-vdW-DF2": 4.33, "RPBE": 4.88, "BEEF-vdW": 4.67, "r²SCAN+rVV10": 4.6, "range": "0.55 eV, 12% of their mean size", "signs": "agree"}, "energy_over_that_at_4.2_Å_eV": {"rev-vdW-DF2": -0.21, "RPBE": -0.09, "BEEF-vdW": -0.08, "r²SCAN+rVV10": -0.13, "range": "0.13 eV, 102% of their mean size", "signs": "agree"}, "in_rev-vdW-DF2": {"move_off_the_site_Å": 1.4, "height_over_the_clean_face's_outermost_atoms_Å": -3.11, "nearest_neighbours_Å": {"Al": [1.83], "Ru": [2.1, 2.1, 2.12, 2.12]}, "bader_charge_e": -1.17, "largest_move_of_a_film_atom_Å": 0.35, "it_and_its_neighbours_Å": "O 0.00 0.00 -3.11; Al 1.22 0.43 -4.40; Ru 0.49 1.77 -2.08; Ru 1.49 -1.07 -2.07; Ru -1.49 1.06 -4.19; Ru -0.48 -1.77 -4.19"}}, {"site_under_the_outermost_atoms_Å": 4.2, "the_guest_lies": "beside or over the vacancy, rather than in it", "formation_energy_eV": {"rev-vdW-DF2": 4.54, "RPBE": 4.97, "BEEF-vdW": 4.75, "r²SCAN+rVV10": 4.73, "range": "0.43 eV, 9% of their mean size", "signs": "agree"}, "in_rev-vdW-DF2": {"move_off_the_site_Å": 1.38, "height_over_the_clean_face's_outermost_atoms_Å": -5.2, "nearest_neighbours_Å": {"Al": [1.83], "Ru": [2.11, 2.11, 2.12, 2.12]}, "bader_charge_e": -1.17, "largest_move_of_a_film_atom_Å": 0.21, "it_and_its_neighbours_Å": "O 0.00 0.00 -5.20; Al 1.23 0.43 -6.48; Ru 0.52 1.77 -4.18; Ru 1.51 -1.05 -4.17; Ru -1.46 1.07 -6.30; Ru -0.46 -1.76 -6.30"}}], "doubts": ["Some of these results are doubtful; see the notes after them."], "notes_on_the_results": {"doubts": ["The state at 0.0 Å isn't the lowest that was found. A structure with the guest over 2.4 Å from the site lies 0.10 eV lower, in rev-vdW-DF2 on the structures' mesh, and such structures weren't sought for themselves."]}, "run_times": ["rev-vdW-DF2 single points on a crystal at several volumes in VASP, 2 runs (1 to 2 atoms): 364 to 379 s each on 16 vCPUs (AMD EPYC).", "RPBE single points on a crystal at several volumes in VASP, 2 runs (1 to 2 atoms): 19 to 29 s each on 16 vCPUs (AMD EPYC).", "BEEF-vdW single points on a crystal at several volumes in VASP, 2 runs (1 to 2 atoms): 347 to 378 s each on 16 vCPUs (AMD EPYC).", "r²SCAN+rVV10 single points on a crystal at several volumes in VASP, 2 runs (1 to 2 atoms): 96 to 100 s each on 16 vCPUs (AMD EPYC).", "a search with the learned potential PET-MAD, 4 runs (72 atoms): 50 to 104 s each on 16 vCPUs (AMD EPYC, Intel Xeon).", "rev-vdW-DF2 relaxation of a slab in VASP, with the learned potential PET-MAD choosing the steps, 9 runs (72 atoms): 670 to 2,890 s each on 16 vCPUs (AMD EPYC, Intel Xeon).", "rev-vdW-DF2 single point on a slab in VASP, with Bader's charges by critic2, 5 runs (72 atoms): 677 to 998 s each on 16 vCPUs (AMD EPYC, Intel Xeon).", "RPBE, BEEF-vdW and r²SCAN+rVV10 single points on a slab in VASP, 4 runs (72 atoms): 2,503 to 4,668 s each on 16 vCPUs (AMD EPYC, Intel Xeon).", "rev-vdW-DF2 test for spin in VASP, 4 runs (72 atoms): 1,821 to 2,730 s each on 16 vCPUs (AMD EPYC, Intel Xeon).", "rev-vdW-DF2 relaxation of a molecule, and its single points in four functionals, in VASP, 2 runs (2 to 3 atoms): 132 to 209 s each on 16 vCPUs (AMD EPYC)."]}